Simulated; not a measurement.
{"formula": "BaGdAgFeO5", "space_group": "P4mm", "property": "relaxed structure and formation energy", "method": {"name": "r²SCAN+U (U = 2.5 eV on Fe)", "program": "dft", "known_error": "On oxides and halides with a U in our tests, it missed measured formation enthalpies by 0.03 eV per atom and volumes by 1% on average. Its competing phases and elements may have used any of our builds. Put on one zero, their energies agreed within 0.13 meV per atom in nine of ten, but about one magnetic run in fifty ended in another state."}, "notes": ["A learned potential took the relaxation's first steps, and DFT finished it. No distortion of lower symmetry was looked for, except any that an order of spins or orbitals brings, so the crystal may be unstable against one.", "The hull is built from a list of measured and predicted phases of these elements, in the same method. Most of those were relaxed by a learned potential and then loosely by DFT, which in a few left the potential's cell as it was.", "The energies of the metals with a U, and of O₂, F₂ and Cl₂, each have a shift that is fitted to measured formation enthalpies.", "The states at the Fermi level are averaged over about 0.1 eV.", "A label such as O1 counts that element's sites, in the structure's order.", "Our list of phases has no other structure of this formula, so none was compared.", "r²SCAN+U can choose the wrong magnetic order, or give one to a crystal that really has none."], "caution": "Some of these results are doubtful; see the notes after them.", "structure": {"cell": {"a": 4.026, "c": 7.778}, "sites": [["Ag", "1a", 0, 0, 0], ["Ba", "1b", 0.5, 0.5, 0.2733], ["Gd", "1b", 0.5, 0.5, 0.7918], ["Fe", "1a", 0, 0, 0.5592], ["O", "1a", 0, 0, 0.3243], ["O", "2c", 0.5, 0, 0.6162], ["O", "2c", 0.5, 0, 0.9831]], "relaxed_in": "r²SCAN+U (U = 2.5 eV on Fe)", "before_relaxation": {"source": "a calculated one from the Open Quantum Materials Database", "space_group": "P4mm", "cell": {"a": 4.034, "c": 7.716}, "sites": [["Ag", "1a", 0, 0, 0], ["Ba", "1b", 0.5, 0.5, 0.2739], ["Gd", "1b", 0.5, 0.5, 0.7888], ["Fe", "1a", 0, 0, 0.5585], ["O", "1a", 0, 0, 0.3215], ["O", "2c", 0.5, 0, 0.6145], ["O", "2c", 0.5, 0, 0.9788]]}}, "values": {"formation_energy_eV_per_atom": -2.251, "energy_above_hull_meV_per_atom": 80, "band_gap_eV": 0.0, "states_at_fermi_level_per_eV_per_atom": 0.06, "unenhanced_sommerfeld_coefficient_mJ_per_K2_per_mol_of_atoms": 0.14, "density_g_per_cm3": 7.09, "volume_Å3_per_atom": 14.0, "magnetic_order": "antiferromagnetic", "kind_of_order_is_decided_in_this_method": false, "net_moment_μB_per_formula_unit": 0.0, "dimensions_of_bonding": 3, "is_polar": true, "nearest_neighbours_Å": {"Fe–O": 1.83, "Ag–O": 2.02, "Gd–O": 2.43, "Ba–O": 2.87}, "neighbours": {"Ag": "5 O (4 at 2.02 and 1 at 2.52 Å) [AgO₅ square pyramid]", "Ba": "12 O (4 at 2.87, 4 at 3.02 and 4 at 3.34 Å) [distorted BaO₁₂ cuboctahedron]", "Gd": "8 O (4 at 2.43 and 4 at 2.50 Å) [GdO₈ cube]", "Fe": "5 O (1 at 1.83 and 4 at 2.06 Å) [FeO₅ square pyramid]", "O1": "1 Fe at 1.83 Å, 1 Ag at 2.52 Å (Fe–O–Ag 180°) and 4 Ba at 2.87 Å", "O2": "2 Fe at 2.06 Å (155° apart), 2 Gd at 2.43 Å and 2 Ba at 3.34 Å", "O3": "2 Ag at 2.02 Å (173° apart), 2 Gd at 2.50 Å and 2 Ba at 3.02 Å"}, "shortest_distances_of_other_pairs_Å": {"Ag–Gd": 3.27, "Gd–Fe": 3.37, "Ag–Fe": 3.43, "Ag–Ba": 3.55, "Ba–Fe": 3.61, "Ba–Gd": 3.74}, "lowest_mixture_of_other_formulas": [{"formula": "BaGdFeO4", "space_group": "Pnma", "share_of_atoms": 0.556, "formation_energy_eV_per_atom": -2.909, "structure_is_by_analogy": true}, {"formula": "BaAg2O4", "space_group": "I4_1/a", "share_of_atoms": 0.222, "formation_energy_eV_per_atom": -1.159, "structure_is_by_analogy": true}, {"formula": "GdFeO3", "space_group": "Pnma", "share_of_atoms": 0.159, "formation_energy_eV_per_atom": -2.815, "structure_is_from": "the Materials Project"}, {"formula": "Ag3O", "space_group": "P-31m", "share_of_atoms": 0.064, "formation_energy_eV_per_atom": -0.165, "structure_is_from": "the Materials Project"}], "energy_above_that_mixture_meV_per_atom": 80}, "notes_on_the_results": {"notes": ["Through its 5 O, Ag shares faces with 4 Ba, edges with 4 Gd, and corners with 4 Ag (Ag–O–Ag 173°) and 1 Fe. Through its 12 O, Ba shares faces with 4 Ag, 4 Ba, 2 Gd and 4 Fe, and corners with 4 Ba and 8 Gd. Through its 8 O, Gd shares faces with 2 Ba, edges with 4 Ag, 4 Gd and 4 Fe, and corners with 8 Ba. Through its 5 O, Fe shares faces with 4 Ba, edges with 4 Gd, and corners with 1 Ag and 4 Fe (Fe–O–Fe 155°).", "The formation energy is relative to fcc Ag, bcc Ba, ferromagnetic hcp Gd, Fe's fitted energy and O₂'s fitted energy.", "The magnetic order is undecided, since the lowest states are too close to rank with confidence.", "Occupations of the d shells' natural orbitals, out of 1 for each spin, with U = 2.5 eV on Fe: Fe, majority 1.00 × 3, 0.99, 0.98 and minority 0.28, 0.24, 0.16 × 2, 0.08.", "The electrons with a U may settle in several states, and this is the lowest that a search found in this cell.", "Its electrons could fill whole bands, but these overlap the next by at least 1.08 eV.", "The crystal comes out as a metal with its U, which suits insulators: a U favours moments, and an order of charges or orbitals that would open a gap can be missed."]}, "run_times": {"relaxation_and_ground_state": ["The learned potential PET-OMat, first guess at the structure, which DFT may not use (9 atoms): 9 s on 4 vCPUs (AMD EPYC).", "r²SCAN+U single point, 14 runs (spin-polarised): from 7 s (9 atoms, 64 k-points) to 46 s (18 atoms, 128 k-points, light settings) on 4 vCPUs, summing to 4.3 min.", "r²SCAN+U single point, 6 runs (spin-polarised): from 9 s (18 atoms, 128 k-points, light settings) to 2.0 min (36 atoms, 200 k-points) on 16 vCPUs, summing to 4.1 min.", "r²SCAN+U search for the lowest filling of the orbitals, 2 runs (spin-polarised, light settings): 23 s (18 atoms, 9 k-points) and 27 s (9 atoms, 18 k-points) on 4 vCPUs (Intel Xeon).", "r²SCAN+U relaxation, 3 runs (spin-polarised): from 37 s (9 atoms, 294 k-points, 7 steps) to 3.8 min (36 atoms, 5×5×5 k-mesh, 6 steps) on 16 vCPUs (Intel Xeon), summing to 5.2 min.", "r²SCAN+U single point with band energies (18 atoms, 400 k-points, bands at 169 k-points, spin-polarised): 1.8 min on 16 vCPUs (Intel Xeon).", "Together these used 3.3 vCPU-hours."]}}